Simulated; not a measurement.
{"formula": "BaMnSe2", "space_group": "P2_1/c", "property": "refractive index and optical absorption", "method": {"name": "r²SCAN+rVV10 by independent particles, moved to HSE06's gap, without excitons, local fields, phonons or spin–orbit coupling", "program": "dft", "known_error": "We have no test on magnets, and in our tests on 54 other crystals with direct gaps over 1.2 eV, it missed the refractive index measured below the gap by 3% on average."}, "notes": ["In a magnet one shift for all transitions is crude, and those within an ion's own shell, which colour many such crystals, are missing.", "The onsets share the error of HSE06's gap. In our tests on eight chalcogenides of divalent manganese, HSE06 missed the measured gap by 0.3 eV on average, and was about 1 eV too narrow in the one oxide.", "Coordinates of k are in the reciprocal axes of the conventional cell.", "The remaining notes are on the crystal's structure and ground state.", "Without a U, the gap in r²SCAN+rVV10 of a compound with moments on an open d shell can be several times too narrow.", "r²SCAN+rVV10 can choose the wrong magnetic order, or give one to a crystal that really has none."], "values": {"refractive_index_at_long_wavelengths": 2.32, "electronic_permittivity": 5.4, "refractive_index_at_589_nm": 2.46, "refractive_index_at_589_nm_by_polarisation": {"at 38° from a": 2.43, "at 30° from c": 2.45, "along b": 2.51}, "birefringence_at_long_wavelengths": 0.075, "birefringence_at_589_nm": 0.088, "abbe_number": 12, "onset_of_direct_absorption_at_1_per_μm_eV": 3.12, "onset_above_band_gap_eV": 0.28, "onset_of_direct_absorption_at_10_per_μm_eV": 3.53, "direct_absorption_at_589_nm_per_μm": 0, "efficiency_of_an_ideal_solar_cell_0.5_μm_thick_by_direct_absorption_percent": 3.2}, "structure": {"cell": {"a": 7.527, "b": 8.22, "c": 7.559, "beta": 98.24}, "sites": [["Ba", "4e", 0.1866, 0.0783, 0.3025], ["Mn", "4e", 0.338, 0.674, 0.2777], ["Se", "4e", 0.125, 0.7287, 0.5037], ["Se", "4e", 0.4177, 0.1122, 0.7152]], "relaxed_in": "r²SCAN+rVV10", "starting_structure": "a calculated one from the Alexandria database"}, "ground_state": {"method": "r²SCAN+rVV10", "program": "dft", "energy_above_hull_meV_per_atom": 41, "magnetic_order": "antiferromagnetic"}, "notes_on_the_results": {"notes": ["Every transition is moved up by 0.92 eV, which makes the least direct gap 3.03 eV, as in HSE06. The band gap in HSE06 is 2.85 eV, and without phonons nothing is absorbed between the two.", "The transition across r²SCAN+rVV10's least direct gap, at a point near k = (0.29, 0.39, 0.01), is weak: its Kane energy 2|p|²/m is 0.07 eV, as a mean over polarisations. The first transition at that point whose mean Kane energy is 1 eV or more lies 2.36 eV higher.", "Some polarisation reaches 1 per μm at 3.03 eV, and at 3.38 eV all of them do, a spread of 0.35 eV. The first polarisation lies at 3° from c and the last along b, 90° apart.", "Up to 10 eV, the mean ε₂, smoothed by 0.1 eV, has peaks of 5.8 at 4.3 eV and 7.2 at 7.0 eV.", "Sunlight (AM1.5G) offers 2.8 mA/cm² above the band gap of 2.85 eV, of which a film 500 nm thick on a mirror, with no reflection at its front, absorbs 1.4 by direct transitions. With only the radiative loss of a perfect absorber with that gap, a film's efficiency would be 3.2%."]}, "run_times": {"this_property": ["HSE06 single point with band energies (16 atoms, 20 k-points, bands at 8 k-points, spin-polarised): 76 s on 16 vCPUs (AMD EPYC).", "r²SCAN+rVV10 single point with independent-particle optics (16 atoms, 90 k-points, 236 bands, k·p interpolation between the k-points, spin-polarised): 2.8 min on 16 vCPUs (AMD EPYC).", "r²SCAN+rVV10 single point with independent-particle optics (16 atoms, 90 k-points, 1 k-point for the optics, 70 empty bands, spin-polarised): 92 s on 16 vCPUs (AMD EPYC).", "Together these used 90 vCPU-minutes."]}}